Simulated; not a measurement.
{"material": "amorphous Si₈₈Ca₁₂ oxynitride with 51% N", "nominal_atomic_percent": {"Ca": 4.8, "N": 30.58, "O": 29.38, "Si": 35.23}, "how_its_cells_were_made": "The learned potential PET-MAD-S 1.6 cooled 6 melts of about 98 atoms (starting temperature 3600 to 4000 K) at 79 to 89 K/ps, with its pressure corrected to DFT's, to 45% of their starting temperature, and then to 300 K in a few ps. VASP, in r²SCAN+rVV10 without spin, then relaxed each glass's atoms and volume at 0 K. Springs kept the hot anions from pairing. So fast a quench leaves more disorder than a real glass has, and the composition may really crystallise or unmix.", "cells": 6, "density": {"method": "The volume that VASP's r²SCAN+rVV10 gave after the learned potential's quench.", "known_error": "It was 4% from the measured density (root mean square) in 45 oxide glasses and dense films.", "g_per_cm3": 2.7}, "thermal_conductivity": {"method": "Calculated by the harmonic theory of Allen and Feldman, in r²SCAN+rVV10 without spin, by our plane-wave PAW DFT code. That relaxed each cell's atoms again at its volume, to 0.003 eV/Å, and found its force constants by perturbation theory, at 500 eV and Γ. They were interpolated to 4×4×4 wavevectors, with the long-ranged forces of the Born charges. A mode's diffusivity sums its couplings to the others by the heat flux, and we gave that sum's delta function a Gaussian's standard deviation of 1.6 to 1.7 meV, which is four spacings of the lower half of the modes. The modes have Bose–Einstein statistics, and the structure is frozen at every temperature. Anharmonicity, the long free paths of sound waves, any electrons' heat and a film's interfaces are left out.", "known_error": "It usually reads low, and it failed its check on films. For about 55 bulk oxide glasses at room temperature, it gave a median 0.8 of the measured value, and 0.65 to 1.1 for eight in ten. About a quarter of those were measured as diffusivities, which we multiplied by our own heat capacities. For 19 oxide and nitride films the median was 0.8 too, but that range was 0.5 to 1.6, and it predicted the changes between one laboratory's films no better than assuming none. In–Zn and In–Ga–Zn oxides read 0.45 to 0.75, and no oxide of Hf or Zr could be checked. Other temperatures are nearly unchecked, and the cold values can be much lower still, as Si₃N₄'s was at 100 K.", "numerical_tests": "In tests on three to fourteen oxide cells each, other k-points, a higher cutoff or HSE06 moved the value at 300 K by under 2%. Twice the atoms moved Al₂O₃'s by 2%, and SiO₂'s by −1 ± 8%. VASP's force constants, with our own sum, agreed within 3% in two cells.", "cautions": ["Some of these results are doubtful; see the notes after them."], "at_300_k_w_per_m_k": 1.04, "its_standard_error_over_the_cells": 0.03, "by_cell_at_300_k_w_per_m_k": {"1": 1.05, "2": 1.01, "3": 1.12, "4": 0.926, "5": 1.05, "6": 1.07}, "thermal_diffusivity_at_300_k_mm2_per_s": 0.541, "by_temperature_w_per_m_k": {"100 K": 0.438, "150 K": 0.659, "200 K": 0.823, "250 K": 0.944, "300 K": 1.04, "400 K": 1.16, "500 K": 1.24, "600 K": 1.29}, "notes_on_the_results": {"cautions": ["In cell 1, some interpolated modes away from Γ are imaginary, and are left out."]}}, "minimum_thermal_conductivity": {"method": "Cahill and Pohl's formula, for comparison, with the speeds of sound from Voigt's averages of VASP's r²SCAN+rVV10 elastic constants. For those a learned potential proposed how the ions follow a strain.", "known_error": "For about 75 oxides and nitrides, the value at 300 K was a median 1.0 times the measured one, and 0.7 to 1.6 for eight in ten. Such cells' Young's moduli average about a fifth under the measured ones, so the speeds are probably a tenth low.", "longitudinal_and_transverse_speeds_km_per_s": [7.65, 4.38], "at_300_k_w_per_m_k": 1.3, "at_high_temperature_w_per_m_k": 1.7}, "thermodynamics": {"method": "Our harmonic sums over the same r²SCAN+rVV10 modes of our DFT code, at constant volume.", "known_error": "They weren't checked against measurements. They leave out anharmonicity, expansion, the glass transition and the configurational entropy.", "heat_capacity_j_per_g_k": {"100 K": 0.219, "150 K": 0.369, "200 K": 0.501, "250 K": 0.613, "300 K": 0.707, "400 K": 0.849, "500 K": 0.943, "600 K": 1.01}, "vibrational_entropy_at_300_k_j_per_k_and_mole_of_atoms": 12.7, "zero_point_energy_mev_per_atom": 104.0}, "vibrations": {"method": "Our sums over the same harmonic r²SCAN+rVV10 modes and Allen–Feldman diffusivities of our DFT code, with the cells pooled. A participation ratio is 1 where all atoms share a mode's energy equally.", "known_error": "They weren't checked against measurements. In four cells of various glasses, VASP's wavenumbers agreed within about 5 cm⁻¹ (root mean square). So small a cell describes the lowest band poorly, and overstates a localised mode's participation ratio.", "columns": ["per cent of the modes", "their mean diffusivity in mm²/s", "per cent of the conductivity at 300 K", "their mean participation ratio at Γ", "per cent of the infrared intensity at Γ, by the Born charges of every cell"], "by_wavenumber_per_cm": {"0 to 100": [3.2, 1.107, 11.1, 0.2, 0.2], "100 to 200": [10.9, 0.736, 23.9, 0.36, 1.2], "200 to 300": [12.3, 0.647, 22.1, 0.46, 1.8], "300 to 400": [13.4, 0.55, 18.3, 0.49, 4.2], "400 to 500": [11.6, 0.431, 10.8, 0.46, 7.2], "500 to 600": [7.2, 0.352, 4.7, 0.39, 5.3], "600 to 700": [7.1, 0.312, 3.3, 0.35, 5.3], "700 to 800": [7.8, 0.239, 2.2, 0.31, 10.5], "800 to 900": [7.2, 0.208, 1.4, 0.24, 17.6], "900 to 1000": [6.9, 0.189, 0.9, 0.18, 20.7], "1000 to 1100": [6.5, 0.248, 0.8, 0.19, 15.3], "1100 to 1200": [4.0, 0.216, 0.3, 0.11, 6.4], "1200 to 1300": [1.7, 0.129, 0.1, 0.05, 3.5], "1300 to 1400": [0.2, 0.063, 0.0, 0.02, 0.4], "1400 to 1500": [0.1, 0.04, 0.0, 0.02, 0.5]}}, "dielectric_response": {"method": "Perturbation theory in r²SCAN+rVV10 by our DFT code, on a shifted 2×2×2 mesh, with the ions' part from the harmonic modes at Γ. One soft mode can dominate that part in a cell, so these are medians over every cell.", "known_error": "These weren't themselves checked against measurements. In 356 oxide cells both constants were a median 2% above those of a method in VASP, whose static constant erred by about 25% against measured oxides. That one was 1.6 to 1.8 times too high for five of nine films with much La or Zr, and only 0.4 to 0.6 of the four highest measured constants, those of Nb₂O₅, SrTa₂O₆, LaLuO₃ and a bismuth borate.", "electronic_dielectric_constant": 3.12, "static_dielectric_constant": 7.09, "mean_born_charges_e": {"Ca": 2.41, "N": -2.21, "O": -1.88, "Si": 3.16}}, "run_times": ["r²SCAN+rVV10 relaxation, perturbation theory with a field and Allen–Feldman sums in our DFT code, 6 runs (97 to 100 atoms): 331 to 378 s each on 16 vCPUs (AMD EPYC)."]}